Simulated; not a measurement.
{"material": "amorphous SiO₂/largely crystalline HfO₂ with an oxide layer of Eu", "family": "dipole layers between amorphous silica and largely crystalline hafnia", "design": {"dopant": "Eu", "codopant": null, "share": 50}, "added_cations_1e14_per_cm2": {"Eu": 7.26}, "method": "Learned potentials made this structure. NEP89 quenched the two films, and PET-MAD relaxed them, and then, with every mass set to 25 u, melted the middle of the stack at 5000 K, held it at 3200 K for 4.5 ps, cooled it to 1400 K in 9 ps and then to 100 K, and relaxed it. r²SCAN in VASP at 420 eV (PAW, Γ point, dipole correction) then relaxed it for up to 12 steps, towards 0.12 eV/Å. Atoms tagged 0 stayed where the potentials put them, and those tagged 2 moved as one body. A threshold shift is the vacuum step of a blank, which is the same stack with a layer of HfO₂, less this stack's. The learned potential is poor for open 4f shells, so it melted Y in place of Eu, and only the DFT relaxation tells the two apart. There Eu is trivalent, with its 4f electrons held in the core, so their levels are left out of the gap. Our DFT code has no PAW file of Eu, Gd or Yb with 4f in the core, so VASP calculated these cells. The undoped ones are our DFT code's.", "check_against_measurements": "This method missed its check: for six elements, differences between mean shifts were 0.32 V off, where 0.25 was allowed and predicting no change gives 0.44. That supports a large change's direction, and not its size. The other quantities are unchecked. No measured shift was compared for Eu.", "limits": "There is no silicon channel, gate metal or fixed charge, and the layer was put at the interface by hand. The potentials have no explicit long-range electrostatics. PET-MAD's energies favour large dipoles more than r²SCAN's do, so it probably exaggerates differences between layers. The slab's free faces can set its gap. The melt's height is fixed by an assumed volume for each oxide, which the added thickness mostly repeats.", "note": "This is one small glass. Its step scatters from glass to glass by 0.6 to 1.2 V, depending on the layer, so only the mean of many is a prediction. A state's shares are of its weight inside VASP's PAW spheres, and another division would give other shares.", "zero_of_the_shifts": "The blank only adds HfO₂ to HfO₂, which should shift nothing, yet its vacuum step lies 0.26 ± 0.05 V from that of the stack with no layer, for an unknown cause. So the zero of these shifts is unsure by about that much, and those from the blank were mostly more negative than the measured ones.", "threshold_shift_of_all_cells_V": {"mean": -0.406, "standard_error": 0.071, "cells": 128, "mean_from_the_stack_with_no_layer": -0.141}, "r2SCAN": {"vacuum_step_hafnia_less_silica_eV": -0.922, "slab_gap_eV": 4.452, "highest_filled_state_shares": {"Si": 0.0, "O": 0.94, "Hf": 0.05, "Eu": 0.0}, "lowest_empty_state_shares": {"Si": 0.0, "O": 0.15, "Hf": 0.83, "Eu": 0.02}, "threshold_shift_V": -1.383, "largest_force_left_eV_per_angstrom": 0.32, "dopants": {"Eu": {"effective_coordination_number": 4.83, "oxygen_bond_angstrom": 2.296, "share_of_its_oxygens_on_Si": 0.78, "share_of_its_oxygens_on_Hf": 0.26}}, "Si_O_Si_bridges": 37, "oxygens_on_one_Si": 22, "O_O_bonds": 0}, "structure_from_the_learned_potentials": {"cell_angstrom": [10.5, 10.5, 29.0], "elements": "Si O Si Si Si O O Si O O Si O O O O O Si O Si O O O O Si O Si Si O O O O Si O O O Si Si Si O O O Si Si Si Si O Si O O O O O O Si O O Si O O O O O O O O O Si O O Si O O Hf Hf O O O O Hf O Hf O O O O O O O Hf O O O O Hf Hf O O O Hf Hf O O Hf Hf O O O Hf O O O O O O O Hf Hf O Hf O O O O O O O O Hf O Hf O Hf Hf O O Hf O Hf O Hf O Hf Hf O Eu O Eu O O Eu O O O O O O Eu O O O Eu Eu Eu Eu", "tags": "00010100000110000111010101100011010000111011011010101100001101001110101121222121112211121121222212212221221122112221221111221112121121122122111111111111111111111111", "positions_angstrom": [[4.517, 4.554, 6.102], [3.075, 4.313, 6.796], [4.161, 9.939, 6.12], [6.462, 10.071, 14.946], [8.043, 7.101, 6.185], [4.209, 0.18, 10.099], [4.951, 3.144, 5.446], [3.866, 0.668, 8.6], [1.1, 3.578, 8.462], [8.564, 9.489, 8.551], [5.426, 1.963, 6.463], [1.529, 9.921, 11.546], [9.051, 2.583, 12.922], [9.339, 2.092, 8.191], [1.422, 2.11, 6.355], [8.844, 5.83, 5.589], [1.598, 0.598, 6.936], [8.071, 0.906, 10.647], [3.554, 10.188, 15.068], [7.117, 9.571, 16.323], [9.036, 8.365, 6.247], [7.192, 6.637, 16.059], [6.899, 2.22, 7.028], [5.751, 6.546, 16.748], [2.257, 0.732, 8.414], [5.497, 6.689, 11.077], [8.22, 9.937, 10.093], [7.51, 6.721, 7.683], [4.508, 1.939, 7.817], [8.569, 0.456, 6.294], [9.334, 9.132, 11.145], [0.315, 9.054, 12.016], [5.689, 4.797, 7.209], [1.47, 6.081, 14.257], [2.621, 10.382, 5.9], [6.006, 6.187, 7.982], [9.541, 4.578, 6.304], [8.461, 1.982, 6.809], [4.654, 8.135, 11.202], [5.672, 6.145, 9.564], [6.723, 9.26, 10.342], [9.264, 9.726, 7.084], [0.237, 6.171, 13.237], [4.536, 3.976, 12.486], [1.624, 3.633, 6.909], [2.244, 9.245, 14.641], [0.647, 9.683, 15.01], [5.227, 0.574, 5.648], [6.856, 6.788, 11.883], [0.638, 4.596, 6.045], [0.442, 7.399, 12.117], [5.017, 7.252, 7.261], [10.324, 9.373, 13.575], [5.267, 9.673, 10.974], [9.304, 4.631, 7.938], [4.519, 5.859, 5.111], [5.155, 7.275, 5.634], [0.322, 10.137, 7.128], [5.559, 7.698, 17.948], [5.278, 0.184, 12.207], [6.736, 7.377, 5.25], [4.954, 9.446, 14.605], [4.384, 8.617, 5.213], [4.37, 9.854, 7.759], [9.401, 6.579, 14.089], [9.963, 3.329, 10.444], [10.284, 3.225, 12.089], [8.979, 3.137, 5.788], [6.499, 1.22, 14.869], [10.008, 3.449, 8.823], [0.495, 0.773, 15.344], [10.472, 4.818, 12.442], [3.734, 2.959, 22.368], [2.04, 6.515, 19.675], [8.977, 1.548, 21.883], [3.736, 1.586, 23.843], [1.987, 4.077, 22.066], [3.646, 0.193, 19.99], [0.235, 2.962, 22.364], [5.517, 2.671, 18.274], [5.478, 1.281, 19.785], [5.952, 3.404, 13.08], [5.483, 1.548, 21.882], [3.732, 6.846, 23.814], [0.246, 5.426, 19.923], [0.183, 7.947, 20.16], [9.05, 0.012, 18.044], [1.989, 9.333, 22.054], [5.502, 6.584, 19.761], [5.603, 5.191, 17.719], [7.235, 4.407, 23.887], [7.215, 5.412, 19.795], [3.731, 4.404, 23.889], [0.238, 8.216, 22.335], [5.483, 5.555, 23.452], [8.983, 4.074, 22.072], [9.027, 2.632, 18.278], [3.74, 9.642, 23.873], [8.988, 0.292, 23.46], [0.223, 9.204, 18.492], [5.482, 4.074, 22.077], [0.237, 4.407, 23.881], [7.237, 8.213, 22.339], [3.638, 3.798, 18.368], [0.234, 6.846, 23.806], [5.48, 6.802, 21.86], [3.734, 2.69, 20.186], [9.0, 6.522, 19.745], [5.492, 9.331, 22.057], [1.987, 6.806, 21.856], [1.94, 2.606, 18.316], [3.599, 3.317, 16.377], [7.232, 1.588, 23.844], [0.239, 9.644, 23.873], [0.237, 1.588, 23.834], [9.005, 1.281, 19.811], [3.739, 8.214, 22.336], [7.232, 6.847, 23.815], [7.269, 3.855, 18.384], [5.482, 10.218, 18.463], [8.964, 7.872, 18.19], [0.151, 0.117, 20.071], [8.979, 6.803, 21.857], [7.241, 9.643, 23.878], [1.982, 5.118, 18.12], [3.856, 5.399, 19.76], [1.974, 7.923, 18.26], [1.986, 5.555, 23.445], [7.192, 7.967, 20.124], [7.232, 2.96, 22.37], [0.219, 2.712, 20.213], [7.28, 9.318, 18.378], [8.984, 5.554, 23.447], [3.834, 7.941, 20.131], [7.319, 0.18, 19.95], [5.49, 0.292, 23.461], [1.99, 1.55, 21.881], [0.315, 3.928, 18.434], [8.987, 9.332, 22.055], [1.99, 0.292, 23.459], [7.256, 2.706, 20.188], [1.903, 1.281, 19.813], [3.578, 9.371, 18.441], [4.562, 6.527, 15.682], [3.491, 6.517, 13.928], [9.093, 5.221, 18.009], [9.112, 1.91, 16.194], [0.053, 8.744, 16.203], [3.908, 2.969, 11.442], [5.514, 3.135, 15.372], [7.421, 9.734, 13.669], [3.677, 10.277, 16.632], [1.808, 10.415, 18.28], [0.174, 3.436, 16.311], [3.312, 1.118, 14.279], [4.552, 5.614, 11.952], [2.904, 1.144, 12.02], [1.177, 2.499, 12.599], [7.431, 3.397, 16.368], [3.657, 4.249, 13.858], [9.283, 6.687, 16.314], [8.233, 7.967, 12.869], [1.901, 2.815, 15.055], [7.186, 1.515, 12.572]]}, "structure_after_r2SCAN": {"cell_angstrom": [10.5, 10.5, 29.0], "elements": "Si O Si Si Si O O Si O O Si O O O O O Si O Si O O O O Si O Si Si O O O O Si O O O Si Si Si O O O Si Si Si Si O Si O O O O O O Si O O Si O O O O O O O O O Si O O Si O O Hf Hf O O O O Hf O Hf O O O O O O O Hf O O O O Hf Hf O O O Hf Hf O O Hf Hf O O O Hf O O O O O O O Hf Hf O Hf O O O O O O O O Hf O Hf O Hf Hf O O Hf O Hf O Hf O Hf Hf O Eu O Eu O O Eu O O O O O O Eu O O O Eu Eu Eu Eu", "tags": "00010100000110000111010101100011010000111011011010101100001101001110101121222121112211121121222212212221221122112221221111221112121121122122111111111111111111111111", "positions_angstrom": [[4.517, 4.554, 6.102], [3.075, 4.313, 6.796], [4.161, 9.939, 6.12], [6.514, 10.727, 14.72], [8.043, 7.101, 6.185], [4.188, 0.242, 10.08], [4.951, 3.144, 5.446], [3.866, 0.668, 8.6], [1.1, 3.578, 8.462], [8.564, 9.489, 8.551], [5.426, 1.963, 6.463], [1.302, 10.158, 11.28], [9.019, 2.968, 12.981], [9.339, 2.092, 8.191], [1.422, 2.11, 6.355], [8.844, 5.83, 5.589], [1.598, 0.598, 6.936], [8.123, 0.949, 10.53], [3.627, 10.575, 14.776], [7.242, 10.29, 16.065], [9.036, 8.365, 6.247], [7.372, 7.391, 15.441], [6.899, 2.22, 7.028], [5.949, 7.093, 16.208], [2.257, 0.732, 8.414], [5.365, 6.863, 11.006], [8.227, 9.933, 10.094], [7.51, 6.721, 7.683], [4.508, 1.939, 7.817], [8.569, 0.456, 6.294], [9.22, 9.062, 11.159], [0.247, 9.166, 11.877], [5.689, 4.797, 7.209], [1.261, 6.36, 14.303], [2.621, 10.382, 5.9], [6.006, 6.187, 7.982], [9.541, 4.578, 6.304], [8.461, 1.982, 6.809], [4.567, 8.333, 11.181], [5.704, 6.256, 9.553], [6.694, 9.326, 10.34], [9.264, 9.726, 7.084], [0.247, 6.416, 13.024], [4.264, 4.249, 12.129], [1.624, 3.633, 6.909], [2.344, 9.578, 14.312], [0.736, 10.022, 14.747], [5.227, 0.574, 5.648], [6.598, 6.874, 11.988], [0.638, 4.596, 6.045], [0.819, 7.599, 12.016], [5.017, 7.252, 7.261], [10.343, 9.532, 13.438], [5.265, 9.822, 10.961], [9.304, 4.631, 7.938], [4.519, 5.859, 5.111], [5.155, 7.275, 5.634], [0.322, 10.137, 7.128], [5.702, 8.188, 17.45], [5.317, 0.415, 12.105], [6.736, 7.377, 5.25], [5.098, 9.904, 14.45], [4.384, 8.617, 5.213], [4.37, 9.854, 7.759], [9.333, 6.826, 13.67], [9.852, 3.413, 10.429], [10.26, 3.459, 12.043], [8.979, 3.137, 5.788], [6.437, 1.853, 14.603], [10.008, 3.449, 8.823], [0.572, 1.103, 15.035], [10.621, 5.048, 12.224], [3.759, 3.447, 21.933], [2.06, 6.961, 19.266], [9.003, 2.036, 21.448], [3.762, 2.075, 23.408], [2.012, 4.565, 21.631], [3.675, 0.716, 19.614], [0.261, 3.451, 21.929], [5.531, 3.206, 17.884], [5.513, 1.78, 19.369], [5.757, 3.826, 12.642], [5.508, 2.037, 21.447], [3.757, 7.335, 23.378], [0.256, 5.898, 19.511], [0.208, 8.4, 19.766], [9.112, 0.405, 17.759], [2.014, 9.822, 21.619], [5.564, 7.104, 19.315], [5.88, 5.722, 17.124], [7.26, 4.896, 23.452], [7.214, 5.896, 19.395], [3.756, 4.893, 23.454], [0.263, 8.705, 21.9], [5.508, 6.043, 23.017], [9.008, 4.562, 21.637], [9.017, 3.048, 17.847], [3.766, 10.131, 23.438], [9.013, 0.781, 23.025], [0.241, 9.662, 18.154], [5.508, 4.563, 21.641], [0.262, 4.895, 23.446], [7.263, 8.702, 21.904], [3.608, 4.253, 17.992], [0.259, 7.335, 23.371], [5.505, 7.29, 21.425], [3.714, 3.191, 19.776], [9.013, 6.979, 19.353], [5.517, 9.82, 21.622], [2.012, 7.295, 21.421], [1.932, 3.031, 17.846], [3.645, 3.912, 16.037], [7.257, 2.077, 23.409], [0.264, 10.133, 23.438], [0.262, 2.076, 23.398], [9.032, 1.744, 19.402], [3.764, 8.703, 21.901], [7.257, 7.335, 23.38], [7.318, 4.339, 17.979], [5.505, 10.678, 18.114], [8.992, 8.281, 17.792], [0.187, 0.603, 19.728], [9.004, 7.292, 21.422], [7.266, 10.132, 23.443], [1.946, 5.555, 17.741], [3.94, 5.915, 19.205], [2.037, 8.362, 17.898], [2.011, 6.043, 23.01], [7.214, 8.452, 19.72], [7.257, 3.449, 21.934], [0.239, 3.184, 19.787], [7.328, 9.806, 18.038], [9.01, 6.043, 23.012], [3.906, 8.426, 19.72], [7.331, 0.68, 19.565], [5.515, 0.781, 23.026], [2.016, 2.039, 21.446], [0.29, 4.351, 18.046], [9.012, 9.82, 21.62], [2.015, 0.781, 23.023], [7.286, 3.19, 19.778], [1.91, 1.748, 19.409], [3.603, 9.849, 18.133], [4.795, 6.914, 15.081], [3.259, 6.911, 13.594], [9.091, 5.642, 17.676], [9.041, 2.401, 15.612], [0.211, 9.094, 15.972], [3.68, 3.188, 11.11], [5.557, 3.902, 15.011], [7.54, 10.412, 13.489], [3.638, 10.743, 16.328], [1.825, 10.843, 17.957], [0.121, 3.967, 15.943], [3.353, 1.471, 13.987], [4.212, 5.864, 11.61], [2.749, 1.316, 11.816], [1.103, 2.678, 12.5], [7.534, 4.004, 15.952], [3.411, 4.573, 13.504], [9.604, 6.985, 15.938], [7.749, 8.227, 13.163], [1.924, 3.194, 14.831], [7.123, 1.918, 12.263]]}, "run_times": ["melt and quench of 2 cells with the learned potential PET-MAD, 64 runs (164 atoms): 2,331 to 5,099 s each on 4 vCPUs (AMD EPYC, Intel Xeon).", "r²SCAN relaxation in VASP, 128 runs (164 atoms): 930 to 4,250 s each on 16 vCPUs (AMD EPYC, Intel Xeon).", "HSE06 single point in VASP, 4 runs (164 atoms): 1,273 to 1,551 s each on 16 vCPUs (AMD EPYC)."]}